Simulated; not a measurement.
{"formula": "AgCuZnSiTe4", "space_group": "I-4", "property": "point defect", "of": {"defect": "Al on Zn's site"}, "method": {"name": "r²SCAN+rVV10 supercell at one k-point, searched from several starting structures in PBEsol, corrected for its size, and set against HSE06's band edges", "program": "VASP 6.6.1, with our DFT code for the band edges and the permittivity, and pydefect 0.10.1 for the correction", "known_error": "Twenty donors' levels were 0.15 eV from measured ones on average, but the seven deeper than 0.1 eV were 0.4 off and the worst 1.4; formation energies were 0.5 eV off for Schottky and Frenkel pairs, nearly all in halides, and a like calculation of neutral oxygen vacancies was 0.8 eV off."}, "notes": ["Charges from +1 to −1 were calculated, in a supercell of 48 atoms whose images lie 11.3 Å apart. There, at one mean-value k-point, away from Γ, VASP relaxed nine defect structures with PBEsol, and then, with r²SCAN+rVV10, the best at each charge that the defect held. A relaxation stops, often at its first step in the second functional, once it is predicted to gain under 4 meV more in the first or 8 meV in the second, and that gain is counted. One that runs out of steps may have up to 50 meV left. The size correction (after Kumagai and Oba) uses a static permittivity of 11.1 to 11.9 by axis, from our DFT code's perturbation theory with r²SCAN. That functional gives this crystal a direct gap of only 0.48 eV, so the permittivity is a rough one, from a coarse k-mesh that avoids the points of high symmetry.", "Only the nearest neighbours are listed, so longer bonds may be left out.", "The remaining notes are on the crystal's structure and ground state.", "The ground state's two gaps alone don't show whether spin–orbit coupling has inverted the bands.", "r²SCAN+rVV10 puts Cu's and Ag's filled d levels too high, so such a compound's gap is typically 0.6 to 1.1 eV too narrow, and can close.", "With spin–orbit coupling a gap in r²SCAN+rVV10 is usually too narrow, unless the bands are inverted, so it needn't be nearer the real one than the gap without."], "caution": "Some of these results are doubtful; see the notes after them.", "values": {"host_band_gap_eV": 0.98, "stable_charges": [1, 0], "further_charges_may_be_stable": true, "transition_levels": [{"charges": "+1/0", "above_valence_band_eV": 0.97, "below_conduction_band_eV": 0.01, "kind": "shallow donor"}], "formation_energy_with_fermi_level_at_valence_band_top_eV": {"+1": 0.33, "0": 1.3}, "formation_energy_with_fermi_level_in_mid_gap_eV": 0.82, "growth_for_these_energies": {"favours_the_defect": "most", "chemical_potentials_from_elements_at_0_K_eV": {"Al": -1.49, "Zn": -1.06}, "in_equilibrium_with": ["the phases into which the crystal would decompose, in its place", "solid Si₂Te₃ from our own calculations", "solid SiTe₂ (structure by analogy)", "solid ZnTe from the Materials Project", "solid Ag₈SiTe₆ from Alexandria", "solid AgAlSiTe₄ from our own calculations"]}}, "structure": {"cell": {"a": 6.038, "c": 12.176}, "sites": [["Ag", "2a", 0, 0, 0], ["Cu", "2b", 0, 0, 0.5], ["Zn", "2c", 0, 0.5, 0.25], ["Si", "2d", 0, 0.5, 0.75], ["Te", "8g", 0.228, 0.2461, 0.6266]], "relaxed_in": "r²SCAN+rVV10", "starting_structure": "a calculated one from the Open Quantum Materials Database"}, "ground_state": {"method": "r²SCAN+rVV10", "program": "our DFT code", "energy_above_hull_meV_per_atom": 28, "magnetic_order": "none"}, "notes_on_the_results": {"notes": ["Aligned by the mean electrostatic potential, HSE06's valence-band top lies 0.36 eV below r²SCAN+rVV10's, and its conduction-band bottom 0.16 eV above r²SCAN+rVV10's, whose gap is 0.46 eV with the supercell's settings. These values leave out spin–orbit coupling, which narrows the ground state's gap by 0.17 eV. Unless it is said below, a deep level stays put while those edges move, so its depth changes by that edge's shift.", "The level (+1/0) is shallow: no deeper state of its electron was found by a search that began in PBEsol, and a hydrogen-like model with a calculated band mass of 0.13 free-electron masses binds it by roughly 0.013 eV.", "At a charge of +1, it has 4 Te at 2.69 Å, where Zn had 4 Te at 2.68 Å.", "These energies put the crystal 28 meV per atom above its competing phases of other formulas, which is within the functional's error, so it is taken as level with them, which narrows the chemical potentials' range or fixes them.", "At a charge of −1 the extra electrons spread widely from each of the search's usual starting structures that settled in PBEsol, whose conduction band lies too low. So three distorted starting structures were relaxed again at a k-point where that band lies 0.37 eV higher. None gave a settled structure with those electrons localised in the gap. A DX centre isn't ruled out."]}, "run_times": {"this_property": ["Our DFT code, r²SCAN single point, 2 runs (8 atoms): 7 s (4×4×4 k-mesh) and 31 s (200 k-points) on 4 vCPUs (Intel Xeon).", "Our DFT code, r²SCAN single point with band energies, 3 runs (8 atoms): from 6 s (5×5×5 k-mesh, bands at 3 k-points) to 46 s (5×5×5 k-mesh, bands at 97 k-points) on 4 vCPUs, summing to 63 s.", "Our DFT code, HSE06 single point with band energies (8 atoms, 75 k-points, bands at 2 k-points): 2.1 min on 16 vCPUs (AMD EPYC).", "Our DFT code, HSE06 single point (8 atoms, 75 k-points): 58 s on 16 vCPUs (AMD EPYC).", "Our DFT code, r²SCAN DFPT permittivity and Born charges with their ground state (8 atoms, 4×4×4 k-mesh): 3.7 min on 16 vCPUs (AMD EPYC).", "Our DFT code, r²SCAN DFPT Γ-point phonons with their ground state (8 atoms, 4×4×4 k-mesh): 13 min on 16 vCPUs (AMD EPYC).", "pydefect, finite-size charge corrections, 8 runs: 2 to 3 s each on 4 vCPUs (AMD EPYC), summing to 18 s.", "Its runs, timed or not, include those on the perfect crystal, and any on an element, but not those behind its hull of competing phases."]}}